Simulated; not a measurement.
{"material": "amorphous Si₈₆C₁₄ at 2.431 g/cm³", "family": "covalent amorphous films", "design": {"base": "Si", "second": "C", "second_percent": 14, "third": null, "third_percent": 0, "fourth": null, "fourth_percent": 0, "packing": 102}, "nominal_atomic_percent": {"C": 14.0, "Si": 86.0}, "method": "One cell of this glass, which learned potentials quenched from the melt and DFT then relaxed. One cell's values scatter about the glass's. Springs hindered gas molecules from forming while it was hot, and where there is Si they also hinder any O from bonding to C or H. The density is an input. So fast a quench leaves far more dangling bonds than a real film has, and the composition may really crystallise or unmix. VASP then calculated the cells in r²SCAN+rVV10 at one k-point, without spin. A learned potential proposes how the ions follow a strain or a field, and directions in which it slides are pinned. That can leave one cell's modulus a fifth too high. The moduli are Voigt's averages, an upper bound. Neighbours are counted within 0.4 Å of the sum of their covalent radii but not across four-membered rings, and their means are over the atoms other than hydrogen. The mean bond length averages each kind of bond's median, and leaves out bonds to hydrogen. The formation energy is from the elements' crystals and molecules, with no correction. The electrons' responses are plain r²SCAN's. The spectrum is of independent electrons on a finer mesh, with the empty bands raised by HSE06's shift. The index is at 633 nm, from ε∞ in a finite field, with that spectrum's dispersion.", "check_against_measurements": {"summary": "Against measurements on deposited films, at their measured densities, this method's mean error, and its root-mean-square error in a change, were: Young's modulus 15% high and 31% (9 cases, and 4 with no value); index 31% high and 76% (10 cases, and 7 with no value); dielectric constant κ 4% low and 23% (13 cases, and 1 with no value). Over amorphous materials of all sorts, they were 1% high and 2% for 50 bond lengths, and 1% high and 13% for 53 coordination numbers. The index did no better than predicting no change. No formation energy or thermal conductivity was compared.", "properties": {"Young's modulus": {"bar": "missed, with an error in a change of 31%, against a bar of 22% and 143% for predicting no change", "least_change_taken_as_resolved": "37%"}, "dielectric constant κ": {"bar": "missed, with an error in a change of 23%, against a bar of 15% and 40% for predicting no change", "least_change_taken_as_resolved": "27%"}, "mean bond length": {"bar": "missed, with an error in a change of 2.7% among films, against a bar of 2% and 22% for predicting no change", "least_change_taken_as_resolved": "4%"}, "mean coordination number": {"bar": "missed, with an error in a change of 13% (15% among films), against a bar of 10% and 69% for predicting no change", "least_change_taken_as_resolved": "17%"}}, "failed": {"refractive index": "an error in a change of 76%, against a bar of 3.5% and 18% for predicting no change"}}, "atoms_in_the_cell": {"C": 14, "Si": 86}, "density_g_per_cm3": 2.431, "youngs_modulus_gpa": 134.24, "mean_coordination": 3.98, "mean_bond_length_angstrom": 2.245, "formation_energy_ev_per_atom": 0.275, "pressure_gpa": -2.024, "bulk_modulus_gpa": 81.992, "shear_modulus_gpa": 54.697, "hse06_gap_between_levels_at_gamma_ev": 0.512, "failures": ["It gave no response to a field. Its ε∞ was very uneven or far too large, as a level in the gap can make it, and is left out."], "structure_from_the_learned_potential": {"cubic_cell_side_angstrom": 12.084, "positions_angstrom": {"C": [[4.498, 11.009, 1.562], [3.313, 11.17, 10.746], [11.001, 7.571, 8.855], [0.685, 10.997, 0.479], [2.726, 8.718, 0.444], [0.974, 3.932, 0.794], [11.928, 5.557, 3.32], [2.19, 10.6, 3.024], [0.628, 9.656, 10.199], [2.255, 3.649, 3.885], [2.287, 6.211, 1.948], [0.186, 8.436, 2.203], [0.646, 6.761, 11.497], [4.253, 8.132, 2.965]], "Si": [[12.078, 2.38, 1.212], [10.627, 5.806, 1.926], [0.239, 7.865, 7.514], [8.365, 5.193, 10.657], [0.454, 7.37, 3.798], [1.346, 4.702, 2.504], [2.209, 6.104, 10.556], [3.966, 7.465, 11.692], [9.365, 10.594, 8.537], [9.902, 5.125, 6.571], [5.266, 8.9, 4.342], [2.124, 0.743, 5.735], [6.818, 5.807, 3.07], [8.908, 2.949, 6.413], [11.763, 8.054, 10.493], [9.243, 8.23, 8.609], [9.203, 10.958, 4.605], [4.676, 5.472, 6.444], [8.273, 10.686, 0.384], [7.114, 12.063, 4.343], [5.56, 3.031, 9.142], [6.306, 5.185, 9.62], [6.508, 6.382, 7.633], [7.62, 1.562, 2.747], [10.586, 4.326, 10.164], [11.207, 2.217, 9.117], [1.953, 10.069, 11.476], [5.597, 7.438, 1.812], [6.023, 0.337, 6.387], [6.825, 0.083, 11.35], [1.266, 9.864, 8.452], [0.913, 2.863, 5.209], [11.226, 5.737, 8.467], [6.44, 2.078, 0.592], [9.268, 0.285, 1.651], [11.135, 8.071, 5.537], [5.815, 8.595, 10.786], [5.827, 10.735, 2.941], [1.62, 5.904, 8.237], [9.845, 8.959, 11.81], [2.854, 6.996, 3.534], [3.412, 9.523, 2.024], [11.396, 1.986, 3.509], [2.794, 0.94, 10.939], [8.687, 4.649, 2.338], [4.455, 2.521, 11.267], [7.231, 9.274, 1.878], [10.235, 0.542, 10.36], [10.899, 11.754, 3.197], [7.331, 7.554, 4.642], [1.441, 2.039, 9.238], [8.894, 8.86, 3.492], [10.447, 8.122, 1.853], [11.827, 5.154, 12.055], [11.474, 10.732, 11.176], [3.798, 5.506, 1.103], [5.4, 8.32, 8.473], [10.317, 11.528, 6.631], [3.092, 0.103, 2.278], [1.421, 0.629, 0.706], [3.678, 2.356, 3.469], [9.213, 3.006, 3.979], [3.374, 10.92, 8.866], [11.281, 4.503, 4.728], [3.496, 7.277, 7.387], [4.945, 10.843, 11.725], [10.925, 1.787, 6.766], [8.151, 7.642, 10.699], [8.248, 3.576, 0.306], [0.506, 10.315, 2.229], [3.593, 5.001, 4.416], [5.092, 10.418, 7.413], [5.043, 4.261, 2.738], [2.616, 4.072, 11.784], [1.689, 0.153, 7.917], [2.045, 10.646, 4.891], [0.039, 10.135, 6.11], [7.223, 1.789, 7.85], [4.25, 1.699, 5.687], [8.529, 7.036, 6.628], [1.873, 3.63, 7.501], [10.006, 1.946, 0.176], [8.08, 0.217, 9.39], [1.372, 7.529, 0.988], [3.654, 9.261, 5.989], [4.161, 3.404, 7.312]]}}, "structure_relaxed_by_dft": {"cubic_cell_side_angstrom": 12.084, "positions_angstrom": {"C": [[4.494, 11.005, 1.556], [3.287, 11.176, 10.75], [10.98, 7.523, 8.827], [0.631, 10.987, 0.467], [2.701, 8.724, 0.439], [0.993, 3.918, 0.766], [12.007, 5.535, 3.338], [2.176, 10.616, 3.033], [0.605, 9.667, 10.159], [2.38, 3.686, 3.892], [2.316, 6.202, 1.911], [0.187, 8.435, 2.23], [0.608, 6.775, 11.494], [4.243, 8.122, 2.936]], "Si": [[12.021, 2.408, 1.207], [10.669, 5.775, 1.974], [0.186, 7.794, 7.453], [8.33, 5.216, 10.655], [0.511, 7.362, 3.813], [1.401, 4.694, 2.488], [2.16, 6.123, 10.526], [3.924, 7.495, 11.641], [9.434, 10.494, 8.615], [9.95, 4.982, 6.477], [5.246, 8.883, 4.337], [2.09, 0.82, 5.741], [6.854, 5.86, 3.003], [8.853, 2.881, 6.382], [11.733, 8.06, 10.459], [9.209, 8.162, 8.557], [9.204, 10.932, 4.614], [4.736, 5.46, 6.46], [8.304, 10.707, 0.426], [7.092, 11.985, 4.339], [5.641, 3.01, 9.185], [6.181, 5.211, 9.751], [6.563, 6.335, 7.704], [7.398, 1.474, 2.687], [10.553, 4.32, 10.156], [11.156, 2.209, 9.104], [1.917, 10.068, 11.468], [5.595, 7.454, 1.771], [6.057, 0.308, 6.399], [6.836, 0.041, 11.317], [1.222, 9.971, 8.4], [1.247, 3.086, 5.388], [11.226, 5.671, 8.419], [6.429, 2.054, 0.513], [9.229, 0.335, 1.703], [11.121, 8.075, 5.467], [5.83, 8.611, 10.819], [5.818, 10.687, 2.944], [1.656, 5.971, 8.203], [9.838, 8.929, 11.832], [2.868, 6.989, 3.506], [3.39, 9.531, 2.021], [11.034, 2.227, 3.447], [2.754, 0.936, 10.958], [8.699, 4.664, 2.354], [4.433, 2.494, 11.229], [7.261, 9.265, 1.891], [10.204, 0.585, 10.421], [10.887, 11.871, 3.261], [7.313, 7.527, 4.67], [1.407, 2.145, 9.302], [8.933, 8.811, 3.546], [10.444, 8.094, 1.877], [11.808, 5.152, 12.054], [11.429, 10.75, 11.117], [3.825, 5.513, 1.054], [5.523, 8.348, 8.477], [10.307, 11.471, 6.675], [3.094, 0.115, 2.272], [1.365, 0.63, 0.726], [3.783, 2.376, 3.489], [8.805, 2.898, 3.889], [3.354, 10.951, 8.848], [11.478, 4.313, 4.704], [3.601, 7.329, 7.413], [4.932, 10.841, 11.72], [10.874, 1.729, 6.765], [8.16, 7.639, 10.686], [8.22, 3.606, 0.316], [0.472, 10.337, 2.24], [3.689, 5.051, 4.397], [5.127, 10.445, 7.454], [5.102, 4.316, 2.708], [2.617, 4.076, 11.717], [1.705, 0.256, 7.956], [2.05, 10.678, 4.916], [0.055, 10.114, 6.151], [7.246, 1.757, 7.866], [4.285, 1.67, 5.719], [8.561, 6.908, 6.596], [2.013, 3.701, 7.595], [9.96, 1.98, 0.191], [8.115, 0.156, 9.378], [1.356, 7.53, 0.989], [3.693, 9.301, 6.007], [4.271, 3.386, 7.344]]}}, "run_times": ["melt and quenches on learned NEPs in LAMMPS, and an anneal on PET-MAD-S 1.6, 6 runs (100 atoms): 2,074 to 4,431 s each on 4 vCPUs (AMD EPYC, Intel Xeon).", "r²SCAN+rVV10 relaxation in VASP, 6 runs (100 atoms): 226 to 818 s each on 16 vCPUs (AMD EPYC, Intel Xeon).", "r²SCAN response to a field in VASP, with no result: 65 s on 16 vCPUs (AMD EPYC).", "r²SCAN+rVV10 elastic constants in VASP, 6 runs (100 atoms): 571 to 1,199 s each on 16 vCPUs (AMD EPYC, Intel Xeon).", "HSE06 levels in VASP, 4 runs (100 atoms): 91 to 153 s each on 16 vCPUs (AMD EPYC, Intel Xeon).", "r²SCAN optical spectrum in VASP, 4 runs (100 atoms): 408 to 530 s each on 16 vCPUs (AMD EPYC, Intel Xeon).", "r²SCAN response to a field in VASP, 3 runs (100 atoms): 971 to 2,398 s each on 16 vCPUs (AMD EPYC, Intel Xeon).", "r²SCAN+rVV10 force constants in VASP, 3 runs (100 atoms): 416 to 582 s each on 16 vCPUs (AMD EPYC, Intel Xeon)."]}